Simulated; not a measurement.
{"formula": "BSb", "space_group": "F-43m", "property": "relaxed structure and ground state", "method": {"name": "optB88-vdW", "program": "VASP 6.6.1", "in_general": "The crystal is relaxed with density functional theory in VASP, a plane-wave PAW code, using optB88-vdW, a nonlocal van der Waals functional, with spin. DFT starts from a learned potential's guess (PET-MAD or PET-OMat) where that lies near the starting structure, and from the starting structure too where the guess goes far. A few collinear magnetic orders are tried wherever a moment survives, and the relaxation keeps the starting symmetry unless such an order lowers it. All this is at 0 K, for perfectly ordered crystals, without zero-point energy, spin–orbit coupling or a Hubbard U. VASP gives the energies, forces and stresses, and our own optimiser moves the atoms and the cell, with the stress corrected for the finite cutoff."}, "structure": {"cell": {"a": 5.279}, "sites": [["B", "4a", 0, 0, 0], ["Sb", "4c", 0.25, 0.25, 0.25]], "relaxed_in": "optB88-vdW", "starting_structure": "a calculated one from the Materials Project", "before_relaxation": {"space_group": "F-43m", "cell": {"a": 5.282}, "sites": [["B", "4a", 0, 0, 0], ["Sb", "4c", 0.25, 0.25, 0.25]]}}, "values": {"volume_Å3_per_atom": 18.39, "density_g_per_cm3": 5.98, "formation_energy_eV_per_atom": 0.364, "band_gap_eV": 0.84, "least_direct_gap_eV": 2.37, "magnetic_order": "none"}, "notes_on_the_results": {"notes": ["Relaxed BSb: space group F-43m, 2 atoms in the primitive cell, 18.39 Å³ per atom, 5.98 g/cm³", "Neighbours: B has 4 Sb at 2.29 Å. Sb has 4 B at 2.29 Å [SbB₄ tetrahedron]. The shortest Sb–Sb distance is 3.73 Å.", "Formation energy: 0.364 eV per atom, from α-rhombohedral B (space group R-3m) and rhombohedral Sb (space group R-3m).", "Magnetism: no moments survive from a start with parallel spins.", "Band gap (optB88-vdW): 0.84 eV, indirect, from Γ to a point near k = (0.9, 0, 0). The least direct gap is 2.37 eV, at Γ. Here k is in the reciprocal axes of the conventional cell."]}, "run_times": {"this_calculation": ["The learned potential PET-MAD, first guess at the structure, which DFT may not use (2 atoms): 13 s on 4 vCPUs (AMD EPYC).", "VASP, optB88-vdW single point, 2 runs (2 atoms): 12 s (8×8×8 k-mesh) and 13 s (5×5×5 k-mesh, spin-polarised, light settings) on 16 vCPUs.", "The learned potential PET-OMat, finite-difference Hessian to precondition DFT's relaxation (2 atoms): 11 s on 4 vCPUs (AMD EPYC).", "VASP, optB88-vdW relaxation (2 atoms, 6×6×6 k-mesh, 3 steps): 22 s on 16 vCPUs (Intel Xeon).", "VASP, optB88-vdW single point with band energies (2 atoms, 8×8×8 k-mesh, bands at 116 k-points): 20 s on 16 vCPUs (Intel Xeon).", "Together these used 19 vCPU-minutes."]}}